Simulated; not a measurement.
{"formula": "Na2Ni2MnO6", "space_group": "C2/m", "property": "relaxed structure and formation energy", "method": {"name": "r²SCAN+U (U = 2.4 eV on Ni and 1.7 eV on Mn)", "program": "dft", "known_error": "On oxides and halides with a U in our tests, it missed measured formation enthalpies by 0.03 eV per atom and volumes by 1% on average. Its competing phases and elements may have used any of our builds. Put on one zero, their energies agreed within 0.13 meV per atom in nine of ten, but about one magnetic run in fifty ended in another state."}, "notes": ["A learned potential took the relaxation's first steps, and DFT finished it. No distortion of lower symmetry was looked for, except any that an order of spins or orbitals brings, so the crystal may be unstable against one.", "The hull is built from a list of measured and predicted phases of these elements, in the same method. Most of those were relaxed by a learned potential and then loosely by DFT, which in a few left the potential's cell as it was.", "The energies of the metals with a U, and of O₂, F₂ and Cl₂, each have a shift that is fitted to measured formation enthalpies.", "A label such as O1 counts that element's sites, in the structure's order.", "The formation energy is relative to bcc Na, Ni's fitted energy, Mn's fitted energy and O₂'s fitted energy.", "Our list of phases has no other structure of this formula, so none was compared.", "Its gap is called direct or indirect in the zone of the magnetic cell, which is twice as large as the crystal's primitive cell and folds its bands.", "In our tests on oxides, the gap in r²SCAN with a U missed measured ones by 0.5 eV on average, and was about as often too wide as too narrow.", "r²SCAN+U can choose the wrong magnetic order, or give one to a crystal that really has none."], "caution": "Some of these results are doubtful; see the notes after them.", "values": {"formation_energy_eV_per_atom": -1.545, "energy_above_hull_meV_per_atom": 1, "band_gap_eV": 0.88, "gap_is_direct": false, "least_direct_gap_eV": 0.98, "density_g_per_cm3": 4.46, "volume_Å3_per_atom": 10.64, "magnetic_order": "antiferromagnetic", "kind_of_order_is_decided_in_this_method": true, "net_moment_μB_per_formula_unit": 0.0, "dimensions_of_bonding": 3, "is_polar": false, "nearest_neighbours_Å": {"Ni–O": 1.88, "Mn–O": 1.9, "Na–O": 2.32}, "neighbours": {"Na": "6 O (2 at 2.32, 2 at 2.36 and 2 at 2.38 Å)", "Ni": "6 O (2 at 1.88, 2 at 1.92 and 2 at 2.12 Å) [NiO₆ octahedron, uneven bonds, angles 81 to 99°]", "Mn": "6 O (4 at 1.90 and 2 at 1.94 Å) [MnO₆ octahedron, angles 83 to 97°]", "O1": "2 Ni at 1.92 Å, 1 Mn at 1.94 Å and 2 Na at 2.38 Å", "O2": "2 Ni at 1.88 and 2.12 Å, 1 Mn at 1.90 Å and 2 Na at 2.32 and 2.36 Å"}, "shortest_distances_of_other_pairs_Å": {"Ni–Ni": 2.81, "Ni–Mn": 2.81, "Na–Na": 2.88, "Na–Ni": 3.15, "Na–Mn": 3.21}, "lowest_mixture_of_other_formulas": [{"formula": "NaNi2O4", "space_group": "P2_1/m", "share_of_atoms": 0.424, "formation_energy_eV_per_atom": -1.155, "structure_is_from": "our own calculations"}, {"formula": "Na2NiMn2O6", "space_group": "C2/m", "share_of_atoms": 0.333, "formation_energy_eV_per_atom": -1.86, "structure_is_by_analogy": true}, {"formula": "Na2NiMnO4", "space_group": "P2/c", "share_of_atoms": 0.242, "formation_energy_eV_per_atom": -1.796, "structure_is_from": "our own calculations"}], "energy_above_that_mixture_meV_per_atom": 1}, "structure": {"cell": {"a": 5.142, "b": 8.433, "c": 5.726, "beta": 109.51}, "sites": [["Na", "4g", 0, 0.1733, 0], ["Ni", "4h", 0, 0.3336, 0.5], ["Mn", "2c", 0, 0, 0.5], ["O", "4i", 0.2609, 0, 0.3216], ["O", "8j", 0.2112, 0.1679, 0.6919]], "relaxed_in": "r²SCAN+U (U = 2.4 eV on Ni and 1.7 eV on Mn)", "before_relaxation": {"source": "a calculated one from the Open Quantum Materials Database", "space_group": "C2/m", "cell": {"a": 5.111, "b": 8.437, "c": 5.691, "beta": 109.57}, "sites": [["Na", "4g", 0, 0.1724, 0], ["Ni", "4h", 0, 0.3336, 0.5], ["Mn", "2c", 0, 0, 0.5], ["O", "4i", 0.2629, 0, 0.318], ["O", "8j", 0.2152, 0.169, 0.695]]}}, "notes_on_the_results": {"notes": ["Through its 6 O, Na shares edges with 3 Na, 4 Ni and 2 Mn, and corners with 4 Ni and 2 Mn. Through its 6 O, Ni shares edges with 4 Na, 3 Ni and 3 Mn, and corners with 4 Na. Through its 6 O, Mn shares edges with 4 Na and 6 Ni, and corners with 4 Na.", "Occupations of the d shells' natural orbitals, out of 1 for each spin, with U = 1.7 eV on Mn and 2.4 eV on Ni: Ni, majority 1.00 × 3, 0.99, 0.61 and minority 1.00 × 2, 0.99, 0.35, 0.24; Mn, majority 0.99 × 3, 0.50, 0.48 and minority 0.34, 0.32, 0.13, 0.12, 0.11.", "The electrons with a U may settle in several states, and this is the lowest that a search found in this cell."]}, "run_times": {"relaxation_and_ground_state": ["The learned potential PET-OMat, first guess at the structure, which DFT may not use (11 atoms): 8 s on 4 vCPUs (AMD EPYC).", "r²SCAN+U single point, 17 runs: from 11 s (11 atoms, 84 k-points, spin-polarised) to 40 s (11 atoms, 180 k-points, spin-polarised, light settings) on 4 vCPUs (Intel Xeon), summing to 6.0 min.", "r²SCAN+U single point, 15 runs (spin-polarised): from 6 s (22 atoms, 96 k-points, light settings) to 33 s (22 atoms, 180 k-points) on 16 vCPUs, summing to 3.9 min.", "r²SCAN+U search for the lowest filling of the orbitals, 3 runs (spin-polarised, light settings): from 24 s (11 atoms, 3×3×3 k-mesh) to 29 s (22 atoms, 12 k-points) on 4 vCPUs (Intel Xeon), summing to 81 s.", "r²SCAN+U relaxation, 4 runs (spin-polarised): from 9 s (11 atoms, 180 k-points, 6 steps) to 32 s (11 atoms, 180 k-points, 7 steps) on 16 vCPUs, summing to 74 s.", "r²SCAN+U single point with band energies, 2 runs (22 atoms, 180 k-points, spin-polarised): 25 s (bands at 152 k-points) and 33 s (bands at 29 k-points) on 16 vCPUs.", "Together these used 2.1 vCPU-hours."]}}